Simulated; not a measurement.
{"formula": "CuGaI2Br2", "space_group": "P1", "property": "electric field gradients and quadrupole couplings", "method": {"name": "r²SCAN+rVV10", "program": "dft", "known_error": "In our tests on 74 crystals, 83 quadrupole couplings of various elements lay typically 10% from the measured ones, and within 25% four times in five, though small ones can be far off."}, "notes": ["The gradients are for atoms at rest. Vzz is the tensor's principal value of largest size. A coupling is the size of eQVzz/h, for the isotope's tabulated quadrupole moment Q (Stone, IAEA, INDC(NDS)-0833, 2021). A site's number counts its element's sites in the structure's order.", "Spin–orbit coupling is left out, which can move the gradients at and beside I. In our tests it moved some heavy elements' by next to nothing, and Bi's in Bi₂Se₃ by over half.", "The remaining notes are on the crystal's structure and ground state.", "r²SCAN binds monovalent Cu in halides too weakly against divalent Cu and the metal, by 0.3 to 0.5 eV for each Cu atom in our tests against measurement. So it makes the real CuCl, CuBr and CuI unstable, and halides with less Cu too stable.", "r²SCAN+rVV10 puts Cu's and Ag's filled d levels too high, so such a compound's gap is typically 1 to 2 eV too narrow, and can close."], "values": {"sites": {"Cu": {"Vzz_1e21_V_per_m2": -0.7, "asymmetry": 0.13, "Vzz_axis": "at 54° to its shortest bond (to Br)", "isotope": "63Cu", "quadrupole_coupling_size_MHz": 3.71, "highest_NQR_line_MHz": 1.86}, "Ga": {"Vzz_1e21_V_per_m2": 0.54, "asymmetry": 0.52, "isotope": "69Ga", "quadrupole_coupling_size_MHz": 2.23, "highest_NQR_line_MHz": 1.17}, "I1": {"Vzz_1e21_V_per_m2": 54.7, "asymmetry": 0.6, "isotope": "127I", "quadrupole_coupling_size_MHz": 910, "highest_NQR_line_MHz": 257}, "I2": {"Vzz_1e21_V_per_m2": 54.9, "asymmetry": 0.64, "isotope": "127I", "quadrupole_coupling_size_MHz": 913, "highest_NQR_line_MHz": 256}, "Br1": {"Vzz_1e21_V_per_m2": 34.6, "asymmetry": 0.63, "isotope": "79Br", "quadrupole_coupling_size_MHz": 258, "highest_NQR_line_MHz": 137}, "Br2": {"Vzz_1e21_V_per_m2": 34.5, "asymmetry": 0.6, "isotope": "79Br", "quadrupole_coupling_size_MHz": 258, "highest_NQR_line_MHz": 136}}}, "structure": {"cell": {"a": 5.846, "b": 5.867, "c": 6.816, "alpha": 114.3, "beta": 113.63, "gamma": 90.45}, "sites": [["Cu", "1a", 0, 0, 0], ["Ga", "1a", 0.7553, 0.2359, 0.5004], ["I", "1a", 0.138, 0.6125, 0.7552], ["I", "1a", 0.3856, 0.3739, 0.2442], ["Br", "1a", 0.6378, 0.1209, 0.7476], ["Br", "1a", 0.8658, 0.8814, 0.2507]], "relaxed_in": "r²SCAN+rVV10", "starting_structure": "a calculated one from the Open Quantum Materials Database"}, "ground_state": {"method": "r²SCAN+rVV10", "program": "dft", "energy_above_hull_meV_per_atom": 6, "magnetic_order": "none"}, "notes_on_the_results": {"notes": ["By Löwdin's projections, Cu's d orbitals hold 9.89 electrons, and dxy + dx²−y² − (dxz + dyz)/2 − dz² is −0.02, with z along the axis of Vzz. These counts move charge from anions to cations, so they compare only between sites with like neighbours, and to about 0.03 electron. A positive imbalance makes Vzz more positive, but uneven p orbitals, which aren't counted, often outweigh it."]}, "run_times": {"this_property": ["r²SCAN+rVV10 single point with electric field gradients (6 atoms, 240 k-points): 20 s on 16 vCPUs (Intel Xeon).", "r²SCAN+rVV10 single point (6 atoms, 240 k-points): 27 s on 16 vCPUs (Intel Xeon).", "Together these used 13 vCPU-minutes."]}}